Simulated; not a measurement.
{"formula": "Mg3Al2Si3O12", "space_group": "Ia-3d", "property": "the optical frequencies, with the atoms that move in each", "method": {"name": "lattice dynamics at Γ, starting from the crystal as relaxed in vdW-DF3-opt2", "program": "VASP 6.6.1", "run_in": "vdW-DF3-opt2", "as_run": ["VASP calculated the vibrations at Γ from displacements in vdW-DF3-opt2, for the relaxed crystal."], "in_general": "The harmonic frequencies at the zone centre of the primitive cell are calculated in the ground state's own method and magnetic order, for a metal or an insulator. They leave out the longitudinal shift, anharmonicity and the rest of the zone, so they can't show that a crystal is stable. Against 15 or more crystals' measurements, r²SCAN's and HSE06's highest frequency was typically 2 or 3% off, more if soft. Our DFT code gives the force constants, or VASP the forces on displaced atoms, from which our own scripts take them. The scripts impose the crystal's symmetry and the acoustic sum rule, and find the modes."}, "notes": ["VASP calculated the vibrations at Γ from displacements in vdW-DF3-opt2, for the relaxed crystal."], "structure": {"cell": {"a": 11.496}, "sites": [["Mg", "24c", 0.125, 0, 0.25], ["Al", "16a", 0, 0, 0], ["Si", "24d", 0.375, 0, 0.25], ["O", "96h", 0.0326, 0.5513, 0.3468]], "relaxed_in": "vdW-DF3-opt2", "starting_structure": "a measured one from the Crystallography Open Database"}, "values": {"lowest_optical_vibration_at_Γ_in_cm⁻¹": 126, "highest_vibration_at_Γ_without_the_longitudinal_shift_in_cm⁻¹": 1034}, "notes_on_the_results": {"notes": ["Optical vibrations at Γ in cm⁻¹, each with the element that has the largest share of its kinetic energy: 126 (×3, 77% Mg), 130 (×3, 53% Mg), 135 (×3, 49% O), 136 (×3, 93% Mg), 137 (73% O), 165 (×3, 90% Mg), 169 (×3, 54% Mg), 173 (×3, 77% O), 190 (×3, 80% Mg), 197 (×3, 50% O), 204 (×2, 41% Mg), 204 (×3, 37% Mg), 204 (×2, 58% O), 206 (×3, 63% O), 213 (×3, 58% O), 217 (×3, 45% O), 231 (55% Mg), 253 (×3, 45% O), 257 (×3, 82% O), 263 (×3, 84% Mg), 273 (×3, 83% O), 281 (×3, 65% O), 281 (×3, 38% O), 293 (×2, 70% Mg), 304 (68% O), 304 (55% O), 306 (×2, 99% O), 307 (84% Mg), 312 (×3, 64% O), 319 (×3, 84% Mg), 328 (×3, 54% O), 329 (×3, 52% O), 331 (×3, 58% O), 333 (×2, 63% O), 334 (×3, 67% O), 334 (×3, 78% O), 338 (×2, 69% O), 341 (×3, 72% O), 351 (100% O), 364 (53% O), 364 (×2, 74% O), 366 (×2, 78% O), 368 (×3, 60% O), 369 (×3, 86% O), 375 (×3, 78% O), 378 (88% O), 392 (×3, 67% O), 407 (×3, 41% Al), 415 (×2, 51% O), 431 (79% O), 439 (×3, 61% O), 442 (×3, 57% Al), 450 (68% O), 460 (×3, 87% O), 460 (×3, 93% O), 474 (×3, 89% O), 486 (×3, 78% O), 487 (×3, 75% O), 492 (×2, 59% O), 495 (×3, 73% O), 501 (×2, 98% O), 504 (72% Al), 518 (×3, 52% Al), 526 (×3, 42% O), 536 (×2, 74% O), 542 (100% O), 557 (×3, 86% O), 561 (62% O), 569 (×3, 45% O), 577 (×3, 91% O), 606 (×2, 74% O), 618 (×3, 66% O), 622 (×3, 80% O), 627 (×3, 63% O), 636 (×2, 59% O), 648 (×3, 59% O), 692 (66% O), 832 (×3, 64% O), 838 (×2, 100% O), 847 (×3, 58% O), 849 (×3, 61% O), 850 (×3, 79% O), 858 (×3, 94% O), 879 (×3, 63% O), 879 (×3, 59% O), 881 (97% O), 882 (×2, 91% O), 887 (×3, 66% O), 891 (100% O), 914 (×2, 57% O), 916 (×2, 54% O), 928 (×3, 70% O), 945 (×3, 68% O), 947 (×3, 60% O), 1000 (65% O), 1016 (58% O), 1034 (×3, 62% O). In a polar crystal these are the transverse frequencies.", "Each element's frequency in cm⁻¹, if one of its atoms moved in every primitive cell, all in step, with the other atoms held, as a root mean square over sites and directions: Mg 260, Al 453, Si 646 and O 564. The root mean square of all the frequencies at Γ, with the three acoustic ones as zero, is 533 cm⁻¹."]}, "run_times": {"this_calculation": ["VASP, vdW-DF3-opt2 forces in one displaced cell for Γ phonons, 11 runs (80 atoms, 3×3×3 k-mesh): 24 to 66 min each on 16 vCPUs, summing to 7.8 h."]}}